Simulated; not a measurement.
{"material": "amorphous Si₇₉B₁₂Ba₉ oxynitride with 19% N", "family": "silicate glasses and oxynitrides", "design": {"base": "Si", "second": "Ba", "second_percent": 9, "third": "B", "third_percent": 12, "fourth": null, "fourth_percent": 0, "nitrogen": 19}, "nominal_atomic_percent": {"B": 4.46, "Ba": 3.35, "N": 11.94, "O": 50.88, "Si": 29.37}, "method": "One cell of this glass, which learned potentials quenched from the melt and DFT then relaxed. One cell's values scatter about the glass's. Springs kept the hot anions from pairing. So fast a quench leaves more disorder than a real glass has, and the composition may really crystallise or unmix. VASP then calculated the cells in r²SCAN+rVV10 at one k-point, without spin. A cell counts as relaxed if no force is over 0.15 eV/Å. A learned potential proposes how the ions follow a strain or a field, and directions in which it slides are pinned. That can leave one cell's modulus a fifth too high. The moduli are Voigt's averages, an upper bound. Neighbours are counted within 1.32 times the cation's usual distance to its three nearest anions, and their means are over the cations. The mean bond length averages each kind of bond's median. The formation energy is from the elements' crystals and molecules, whose runs had their own cutoff and k-meshes, with no correction. The electrons' responses are plain r²SCAN's. The spectrum is of independent electrons on a finer mesh, with the empty bands raised by HSE06's shift. Tauc's line is fitted where α is 30,000 to 200,000 per cm, and no gap is given where it ends well below the cells' lowest transitions. The index is at 633 nm, from ε∞ in a finite field, with that spectrum's dispersion.", "check_against_measurements": {"summary": "Against measurements on dense films and bulk glasses of oxides and oxynitrides, this method's mean error, and its root-mean-square error in a change, were: density 1% low and 5% (45 cases); Young's modulus 18% low and 21% (29 cases); index 1% high and 3% (34 cases); dielectric constant κ 3% low and 37% (76 cases); Tauc gap 13% low and 23% (31 cases, and 1 with no value). Over amorphous materials of all sorts, they were 1% high and 2% for 50 bond lengths, and 1% high and 13% for 53 coordination numbers. No formation energy or thermal conductivity was compared.", "properties": {"density": {"bar": "met", "least_change_taken_as_resolved": "12%"}, "Young's modulus": {"bar": "missed, with an error in a change of 21% (23% among films), against a bar of 11% and 64% for predicting no change", "least_change_taken_as_resolved": "26%"}, "refractive index": {"bar": "missed, with an error in a change of 4.1% among films, against a bar of 3.5% and 19% for predicting no change", "least_change_taken_as_resolved": "7%"}, "dielectric constant κ": {"bar": "missed, with an error in a change of 37% (45% among films), against a bar of 15% and 90% for predicting no change", "least_change_taken_as_resolved": "57%"}, "Tauc gap": {"bar": "missed, with an error in a change of 23%, against a bar of 9% and 39% for predicting no change", "least_change_taken_as_resolved": "26%"}, "mean bond length": {"bar": "missed, with an error in a change of 2.7% among films, against a bar of 2% and 22% for predicting no change", "least_change_taken_as_resolved": "4%"}, "mean coordination number": {"bar": "missed, with an error in a change of 13% (15% among films), against a bar of 10% and 69% for predicting no change", "least_change_taken_as_resolved": "17%"}}}, "caution": "Some of these results are doubtful; see the notes after them.", "atoms_in_the_cell": {"B": 4, "Ba": 3, "N": 12, "O": 49, "Si": 29}, "density_g_per_cm3": 2.712, "youngs_modulus_gpa": 75.03, "mean_coordination": 4.083, "mean_bond_length_angstrom": 1.796, "formation_energy_ev_per_atom": -2.551, "static_dielectric_constant": 5.779, "refractive_index": 1.599, "tauc_gap_ev": 5.838, "bulk_modulus_gpa": 50.383, "shear_modulus_gpa": 29.969, "electronic_dielectric_constant": 2.516, "hse06_gap_between_levels_at_gamma_ev": 4.583, "failures": [], "structure_from_the_learned_potential": {"cubic_cell_side_angstrom": 11.088, "positions_angstrom": {"B": [[3.129, 8.976, 5.505], [7.752, 1.19, 10.212], [6.962, 8.246, 8.07], [9.089, 3.29, 10.797]], "Ba": [[8.781, 6.777, 10.678], [11.057, 4.593, 2.369], [4.293, 4.293, 3.797]], "N": [[10.888, 2.68, 4.619], [6.635, 5.629, 3.74], [10.934, 0.168, 0.488], [7.309, 9.315, 7.298], [4.218, 6.183, 8.162], [7.937, 2.62, 10.112], [5.317, 0.895, 4.541], [2.494, 1.466, 0.199], [6.769, 7.229, 8.826], [8.037, 2.077, 4.999], [0.733, 1.491, 2.388], [5.877, 4.773, 10.014]], "O": [[2.816, 5.321, 10.232], [3.474, 9.439, 10.602], [7.591, 0.328, 9.157], [7.546, 4.508, 8.11], [1.855, 5.765, 3.595], [10.019, 9.446, 9.431], [2.229, 8.205, 4.818], [5.729, 2.494, 8.603], [3.243, 10.302, 5.255], [10.002, 0.999, 6.62], [8.887, 6.148, 2.054], [6.824, 4.605, 1.331], [6.278, 9.473, 0.035], [8.604, 3.786, 2.967], [9.863, 2.621, 0.677], [0.631, 6.426, 5.93], [2.562, 1.669, 4.475], [2.102, 10.15, 1.61], [4.772, 7.091, 10.584], [4.438, 0.787, 2.055], [0.598, 7.603, 8.373], [6.759, 10.506, 2.38], [4.849, 2.909, 0.655], [9.145, 1.132, 2.681], [7.841, 0.626, 0.363], [9.344, 9.966, 5.353], [6.581, 0.708, 6.843], [9.433, 4.525, 10.532], [4.281, 5.314, 1.254], [5.337, 10.095, 8.725], [5.838, 6.564, 6.088], [5.003, 0.581, 10.661], [3.967, 8.395, 6.442], [6.684, 2.038, 2.679], [0.637, 8.781, 0.026], [0.568, 0.03, 4.751], [5.57, 3.039, 6.113], [9.532, 8.132, 7.149], [2.591, 7.43, 0.921], [3.838, 1.325, 6.801], [10.005, 5.685, 7.935], [3.499, 3.624, 8.012], [9.536, 3.434, 6.875], [1.524, 5.194, 8.016], [8.312, 5.591, 5.913], [8.918, 9.418, 0.699], [7.792, 7.897, 5.02], [0.29, 9.951, 7.134], [3.287, 5.977, 5.692]], "Si": [[7.451, 10.234, 0.906], [6.67, 10.747, 8.026], [10.295, 1.339, 1.558], [2.999, 5.05, 8.615], [8.839, 4.815, 7.202], [4.352, 6.82, 6.603], [6.476, 1.702, 5.583], [2.221, 8.978, 0.51], [7.137, 6.383, 5.105], [5.469, 4.37, 0.539], [9.686, 2.331, 5.72], [1.924, 6.589, 4.93], [10.402, 9.788, 11.01], [7.736, 5.176, 2.579], [8.497, 8.833, 6.098], [3.536, 6.333, 0.217], [8.165, 2.273, 3.306], [4.615, 2.62, 7.426], [3.702, 0.75, 5.249], [4.951, 10.101, 10.319], [0.391, 6.211, 7.522], [1.506, 0.561, 1.132], [10.682, 8.838, 8.067], [5.797, 0.678, 2.893], [10.639, 10.784, 5.937], [0.89, 1.523, 4.102], [5.476, 6.309, 9.329], [4.072, 1.469, 0.579], [6.83, 3.56, 9.2]]}}, "structure_relaxed_by_dft": {"cubic_cell_side_angstrom": 11.08, "positions_angstrom": {"B": [[3.136, 8.965, 5.485], [7.743, 1.187, 10.202], [6.966, 8.242, 8.06], [9.077, 3.283, 10.793]], "Ba": [[8.782, 6.777, 10.668], [11.034, 4.588, 2.347], [4.275, 4.27, 3.791]], "N": [[10.878, 2.683, 4.617], [6.629, 5.623, 3.73], [10.922, 0.16, 0.497], [7.303, 9.315, 7.285], [4.212, 6.182, 8.158], [7.927, 2.618, 10.103], [5.31, 0.904, 4.539], [2.488, 1.473, 0.206], [6.782, 7.226, 8.825], [8.027, 2.084, 4.998], [0.731, 1.495, 2.387], [5.876, 4.776, 10.008]], "O": [[2.819, 5.334, 10.239], [3.455, 9.437, 10.589], [7.592, 0.317, 9.15], [7.533, 4.516, 8.1], [1.864, 5.734, 3.583], [10.014, 9.434, 9.424], [2.233, 8.19, 4.796], [5.733, 2.489, 8.595], [3.241, 10.295, 5.241], [9.99, 0.999, 6.613], [8.89, 6.143, 2.047], [6.834, 4.595, 1.325], [6.259, 9.471, 0.037], [8.602, 3.785, 2.969], [9.838, 2.608, 0.684], [0.636, 6.419, 5.92], [2.563, 1.678, 4.469], [2.095, 10.146, 1.623], [4.78, 7.096, 10.581], [4.429, 0.789, 2.055], [0.611, 7.602, 8.359], [6.752, 10.502, 2.387], [4.853, 2.908, 0.66], [9.135, 1.122, 2.69], [7.83, 0.62, 0.362], [9.34, 9.958, 5.338], [6.574, 0.715, 6.839], [9.433, 4.519, 10.528], [4.298, 5.319, 1.264], [5.321, 10.096, 8.712], [5.844, 6.541, 6.092], [4.995, 0.585, 10.652], [3.978, 8.382, 6.417], [6.676, 2.047, 2.675], [0.63, 8.766, 0.04], [0.573, 0.038, 4.745], [5.556, 3.046, 6.113], [9.527, 8.13, 7.142], [2.604, 7.434, 0.948], [3.829, 1.325, 6.798], [9.996, 5.69, 7.929], [3.497, 3.617, 8.036], [9.523, 3.429, 6.883], [1.522, 5.189, 8.019], [8.318, 5.578, 5.892], [8.903, 9.406, 0.698], [7.783, 7.886, 5.015], [0.294, 9.947, 7.122], [3.285, 5.962, 5.686]], "Si": [[7.437, 10.222, 0.909], [6.663, 10.738, 8.017], [10.281, 1.329, 1.563], [2.997, 5.052, 8.621], [8.832, 4.816, 7.196], [4.356, 6.806, 6.595], [6.467, 1.711, 5.584], [2.215, 8.972, 0.519], [7.132, 6.371, 5.099], [5.476, 4.367, 0.538], [9.678, 2.336, 5.721], [1.929, 6.574, 4.917], [10.388, 9.777, 11.005], [7.734, 5.171, 2.575], [8.489, 8.829, 6.089], [3.548, 6.341, 0.233], [8.16, 2.272, 3.308], [4.605, 2.618, 7.431], [3.698, 0.75, 5.245], [4.935, 10.096, 10.306], [0.394, 6.205, 7.514], [1.503, 0.563, 1.132], [10.681, 8.833, 8.057], [5.79, 0.685, 2.892], [10.632, 10.779, 5.927], [0.892, 1.531, 4.097], [5.477, 6.313, 9.32], [4.067, 1.474, 0.579], [6.824, 3.562, 9.193]]}}, "notes_on_the_results": {"known_limit": "Over the 6 cells of amorphous Si₇₉B₁₂Ba₉ oxynitride with 19% N, 3 of the 26 B atoms have only two neighbours. The learned potential's fast quench often leaves such atoms, so boron's coordination here, and the properties that depend on it, needn't be a real glass's."}, "run_times": ["melt and quench on the learned potential PET-MAD-S 1.6 (with VASP's single points, to correct its pressure), 6 runs (97 to 100 atoms): 4,693 to 6,536 s each on 4 vCPUs (AMD EPYC, Intel Xeon).", "r²SCAN+rVV10 relaxation in VASP, 6 runs (97 to 100 atoms): 374 to 1,144 s each on 16 vCPUs (AMD EPYC, Intel Xeon).", "r²SCAN response to a field in VASP, 4 runs (97 to 100 atoms): 850 to 2,157 s each on 16 vCPUs (AMD EPYC, Intel Xeon).", "r²SCAN+rVV10 force constants in VASP, 4 runs (97 to 100 atoms): 676 to 826 s each on 16 vCPUs (AMD EPYC, Intel Xeon).", "r²SCAN+rVV10 elastic constants in VASP, 5 runs (97 to 100 atoms): 1,018 to 1,934 s each on 16 vCPUs (AMD EPYC, Intel Xeon).", "HSE06 levels in VASP, 4 runs (97 to 100 atoms): 168 to 284 s each on 16 vCPUs (AMD EPYC, Intel Xeon).", "r²SCAN optical spectrum in VASP, 4 runs (97 to 100 atoms): 441 to 953 s each on 16 vCPUs (AMD EPYC, Intel Xeon).", "r²SCAN response to a field in VASP (again, by damped steps, as the Born charges had missed their sum rule) (99 atoms): 1,830 s on 16 vCPUs (AMD EPYC).", "r²SCAN+rVV10 elastic constants in VASP, with no result: 879 s on 16 vCPUs (AMD EPYC)."]}